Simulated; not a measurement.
{"formula": "Th2Hg3Sn3", "space_group": "Pmmm", "property": "Mössbauer parameters", "of": {"nucleus": "119Sn"}, "method": {"name": "r²SCAN", "program": "dft", "known_error": "In our tests its isomer shifts missed 27 measured ones by 0.12 mm/s on average, and its splittings were typically a quarter off, and too large for tin(II)."}, "notes": ["The parameters are for atoms at rest. Velocities are for the γ ray of 23.87 keV. The splitting has the sign of eQVzz, for the excited level's tabulated quadrupole moment Q of −132 mb (Stone, IAEA, INDC(NDS)-0833, 2021). A site's number counts its element's sites in the structure's order.", "The isomer shift is against CaSnO₃ or SnO₂, from the density at the nucleus by a straight line that is fitted to the measured shifts of 27 sites. How well it ranks similar crystals hasn't been tested.", "Spin–orbit coupling is left out, which can move the gradients at and beside Th, Hg and Sn. In our tests it moved some heavy elements' by next to nothing, and Bi's in Bi₂Se₃ by over half."], "structure": {"cell": {"a": 4.71, "b": 4.801, "c": 9.208}, "sites": [["Th", "2q", 0, 0, 0.2544], ["Hg", "1e", 0, 0.5, 0], ["Hg", "2t", 0.5, 0.5, 0.2417], ["Sn", "1b", 0.5, 0, 0], ["Sn", "1d", 0.5, 0, 0.5], ["Sn", "1g", 0, 0.5, 0.5]], "relaxed_in": "r²SCAN", "starting_structure": "a calculated one from the Open Quantum Materials Database"}, "values": {"sites": {"Sn1": {"isomer_shift_mm_per_s": 2.34, "quadrupole_splitting_mm_per_s": -2.54, "Vzz_1e21_V_per_m2": 30.7, "asymmetry": 0.06, "Vzz_axis": "along b"}, "Sn2": {"isomer_shift_mm_per_s": 2.32, "quadrupole_splitting_mm_per_s": -2.37, "Vzz_1e21_V_per_m2": 28.2, "asymmetry": 0.28, "Vzz_axis": "along b"}, "Sn3": {"isomer_shift_mm_per_s": 2.3, "quadrupole_splitting_mm_per_s": -2.02, "Vzz_1e21_V_per_m2": 24.1, "asymmetry": 0.22, "Vzz_axis": "along a"}}, "mean_isomer_shift_mm_per_s": 2.32}, "ground_state": {"method": "r²SCAN", "program": "dft", "energy_above_hull_meV_per_atom": 7, "magnetic_order": "none"}, "notes_on_the_results": {"notes": ["By Löwdin's projections, Sn1's valence shell holds 1.57 s and 3.07 p electrons, of which the p orbital along the axis of Vzz holds 0.88 electrons, and the two across it 1.10 each on average; Sn2's valence shell holds 1.49 s and 2.77 p electrons, of which the p orbital along the axis of Vzz holds 0.76 electrons, and the two across it 1.00 each on average; Sn3's valence shell holds 1.50 s and 2.78 p electrons, of which the p orbital along the axis of Vzz holds 0.79 electrons, and the two across it 0.99 each on average. These counts move charge from anions to cations, so they compare only between sites with like neighbours, and to about 0.03 electron. In our tests such counts followed large changes of a gradient, but not always those of about 10%. In a few test crystals an s electron was worth about +3.6 mm/s of shift, and a p electron −0.4."]}, "run_times": {"this_property": ["r²SCAN single point with electric field gradients, 2 runs (8 atoms): 11 s (1,960 k-points) and 16 s (900 k-points) on 16 vCPUs.", "r²SCAN single point (8 atoms, 448 k-points): 34 s on 4 vCPUs (Intel Xeon).", "Together these used 9.5 vCPU-minutes."]}}